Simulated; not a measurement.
{"formula": "C20H20N2O8", "space_group": "P-1", "property": "Bader charges", "method": {"name": "r²SCAN+rVV10, with Bader's analysis of the density", "program": "our DFT code", "known_error": "In our tests on over 100 crystals, our DFT code's and VASP's mean charges of an element differed by 0.01 e in the median, and by about 0.3 e at most, in perchlorates, where our DFT code's match a calculation with all the electrons."}, "notes": ["Sites are numbered by element in the order of the structure's list, and are given only where an element's atoms differ by 0.05 e or more.", "A Bader charge is not an oxidation state: in a salt it's usually smaller, and in an alloy it also counts how the atoms share the space.", "Our own script averages the atoms' charges, and gives any maximum of the density on a bond between two like atoms of a non-metal or metalloid to those atoms.", "The remaining notes are on the crystal's structure and ground state.", "In a crystal of molecules, the gap in r²SCAN+rVV10 was typically 35 to 45% narrower than by G₀W₀ in our tests."], "values": {"mean_charges_e": {"C": 0.43, "H": 0.21, "O": -1.25, "N": -1.4}, "charges_of_unlike_sites_e": {"C1": 0.02, "C2": 1.71, "C3": 1.69, "C4": 0.0, "C5": 0.01, "C6": -0.05, "C7": -0.06, "C8": 0.47, "C9": 0.02, "C10": 0.49, "H1": 0.08, "H2": 0.66, "H3": 0.12, "H4": 0.03, "H5": 0.57, "H6": 0.15, "H7": 0.13, "H8": 0.09, "H9": 0.1, "H10": 0.15}, "mean_basin_volumes_Å3": {"C": 9.2, "H": 5.0, "O": 17.7, "N": 12.6}}, "structure": {"cell": {"a": 5.791, "b": 8.864, "c": 9.453, "alpha": 82.89, "beta": 73.85, "gamma": 78.42}, "sites": [["C", "2i", -0.0133, 0.0699, 0.4437], ["C", "2i", 0.0509, 0.3599, 0.1631], ["C", "2i", 0.1805, 0.1344, 0.891], ["C", "2i", 0.2321, 0.8136, 0.4939], ["C", "2i", 0.2443, 0.7358, 0.3714], ["C", "2i", 0.2879, 0.268, 0.0857], ["C", "2i", 0.3392, 0.1758, 0.9747], ["C", "2i", 0.3655, 0.3216, 0.5081], ["C", "2i", 0.4319, 0.7828, 0.5547], ["C", "2i", 0.451, 0.6321, 0.3134], ["H", "2i", -0.03, 0.0323, 0.3418], ["H", "2i", 0.0999, 0.7364, -0.0128], ["H", "2i", 0.0964, 0.7577, 0.3183], ["H", "2i", 0.1516, 0.1211, 0.4176], ["H", "2i", 0.1945, 0.4711, 0.6733], ["H", "2i", 0.2076, 0.3538, 0.4637], ["H", "2i", 0.4268, 0.8407, 0.6502], ["H", "2i", 0.4395, 0.2808, 0.1273], ["H", "2i", 0.4716, 0.8778, 0.066], ["H", "2i", 0.4722, 0.5663, 0.2203], ["O", "2i", 0.055, 0.8114, 0.0728], ["O", "2i", 0.0591, 0.4325, 0.268], ["O", "2i", 0.1433, 0.6366, 0.8749], ["O", "2i", 0.2741, 0.0521, 0.7877], ["N", "2i", 0.3596, 0.3931, 0.6262]], "relaxed_in": "r²SCAN+rVV10", "starting_structure": "a measured one from the Crystallography Open Database"}, "ground_state": {"method": "r²SCAN+rVV10", "program": "our DFT code", "energy_above_hull_meV_per_atom": 203, "magnetic_order": "none"}, "notes_on_the_results": {"notes": ["The remaining notes are on the crystal's structure and ground state.", "Its volume ends 7% smaller and its cell's b ends 6% shorter than in the measured structure from which it began. The calculation leaves out thermal and zero-point expansion."]}, "run_times": {"this_property": ["Our DFT code, r²SCAN+rVV10 single point with Bader charges (50 atoms, 100 k-points): 36 s on 16 vCPUs (AMD EPYC)."]}}